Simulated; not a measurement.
{"formula": "Y2Se3", "space_group": "C2/m", "property": "Seebeck coefficient against doping and temperature", "of": {"carriers": "holes"}, "method": {"name": "Boltzmann equation at a constant relaxation time, on r²SCAN's bands with spin–orbit coupling and without rVV10", "program": "The DFT code and BoltzTraP2 26.3.1", "known_error": "In our only tests with gaps over 1 eV in r²SCAN, on three oxides and TiCoSb, whose gaps reach 2.2 eV, it fell short of all 14 measured coefficients, typically by a third."}, "notes": ["BoltzTraP2 interpolated the bands from 361 k-points that symmetry leaves distinct, and misses further points near the edges by about 3 meV.", "Each mass is that of one parabolic band with as many holes and the same conductivity or Seebeck coefficient.", "The values without an axis are for grains of all orientations side by side. In so low a symmetry the axes are the conductivity's principal ones, which are found anew at each doping and temperature.", "While one sign of carrier conducts, the coefficient depends on how the relaxation time changes with energy, and not on its length. The second set of values has scattering in proportion to the density of states, which in doped crystals missed measurements by more, nearly always falling short, and sometimes had the wrong sign.", "The highest power factor is sought among the dopings of 10¹⁷ to 10²¹ per cm³ that give the coefficient the carriers' own sign, and leave the Fermi level within 0.5 eV of the gap.", "Doping only moves the Fermi level in the static crystal's bands, which is crude at 10²¹ per cm³. Phonon drag and polarons are left out, and whether the crystal can be so doped or so heated isn't calculated.", "The remaining notes are on the crystal's structure and ground state.", "The gap in r²SCAN+rVV10 is typically 20 to 30% too narrow, by our tests."], "structure": {"cell": {"a": 7.066, "b": 12.226, "c": 6.989, "beta": 109.53}, "sites": [["Y", "2a", 0, 0, 0], ["Y", "2d", 0, 0.5, 0.5], ["Y", "4g", 0, 0.3316, 0], ["Se", "4i", 0.2584, 0, 0.7535], ["Se", "8j", 0.2491, 0.3364, 0.7547]], "relaxed_in": "r²SCAN+rVV10", "starting_structure": "a calculated one from the Alexandria database"}, "values": {"net_doping_per_cm3": [1e+18, 1e+19, 1e+20, 1e+21], "seebeck_coefficient_microvolt_per_K": {"300 K": [464, 274, 121, 35], "600 K": [578, 381, 198, 71], "900 K": [642, 444, 254, 102]}, "seebeck_coefficient_with_scattering_by_density_of_states_microvolt_per_K": {"300 K": [373, 189, 68, 0], "600 K": [492, 298, 128, 12], "900 K": [558, 361, 175, 31]}, "seebeck_coefficient_by_axis_microvolt_per_K": {"best conducting": {"300 K": [440, 251, 108, 39], "600 K": [557, 361, 184, 77], "900 K": [626, 430, 250, 109]}, "second": {"300 K": [483, 292, 128, 39], "600 K": [590, 393, 205, 76], "900 K": [648, 450, 249, 107]}, "third": {"300 K": [486, 294, 129, 26], "600 K": [592, 394, 207, 57], "900 K": [652, 455, 263, 89]}}, "conductivity_over_relaxation_time_1e18_per_ohm_m_s": {"300 K": [0.042, 0.41, 3.7, 26], "600 K": [0.036, 0.36, 3.4, 25], "900 K": [0.031, 0.31, 3.0, 23]}, "conductivity_over_relaxation_time_by_axis_1e18_per_ohm_m_s": {"best conducting": {"300 K": [0.058, 0.55, 4.2, 28], "600 K": [0.042, 0.41, 3.7, 27], "900 K": [0.033, 0.33, 3.1, 25]}, "second": {"300 K": [0.034, 0.34, 3.5, 27], "600 K": [0.034, 0.34, 3.3, 26], "900 K": [0.031, 0.31, 2.9, 24]}, "third": {"300 K": [0.033, 0.33, 3.4, 23], "600 K": [0.033, 0.33, 3.2, 21], "900 K": [0.03, 0.3, 2.9, 20]}}, "undoped_seebeck_coefficient_microvolt_per_K": {"900 K": -321}, "undoped_seebeck_coefficient_with_scattering_by_density_of_states_microvolt_per_K": {"900 K": -294}, "undoped_seebeck_coefficient_by_axis_microvolt_per_K": {"best conducting": {"900 K": -391}, "second": {"900 K": -334}, "third": {"900 K": -220}}, "undoped_conductivity_over_relaxation_time_1e18_per_ohm_m_s": {"900 K": 0.00089}, "undoped_conductivity_over_relaxation_time_by_axis_1e18_per_ohm_m_s": {"best conducting": {"900 K": 0.00098}, "second": {"900 K": 0.00088}, "third": {"900 K": 0.0008}}, "undoped_carriers_of_each_sign_per_cm3": {"900 K": 9700000000000000.0}, "fermi_level_below_the_valence_band_top_eV": {"300 K": [-0.07, 0.0, 0.09, 0.31], "600 K": [-0.21, -0.09, 0.05, 0.3], "900 K": [-0.37, -0.19, 0.0, 0.27]}, "conductivity_mass_in_electron_masses": {"300 K": [0.68, 0.69, 0.76, 1.1], "600 K": [0.78, 0.79, 0.83, 1.1], "900 K": [0.9, 0.9, 0.94, 1.2]}, "seebeck_mass_in_electron_masses": {"300 K": [0.79, 0.83, 0.98, 1.2], "600 K": [0.96, 0.97, 1.0, 1.2], "900 K": [1.1, 1.1, 1.1, 1.2]}, "highest_power_factor_over_relaxation_time_1e10_W_per_m_K2_s": {"300 K": 5.4, "600 K": 15, "900 K": 26}, "doping_at_that_power_factor_per_cm3": {"300 K": 1e+20, "600 K": 3e+20, "900 K": 5e+20}, "seebeck_coefficient_at_that_power_factor_microvolt_per_K": {"300 K": 114, "600 K": 136, "900 K": 142}, "gap_of_these_bands_eV": 1.46}, "ground_state": {"method": "r²SCAN+rVV10", "program": "dft", "energy_above_hull_meV_per_atom": 0, "magnetic_order": "none"}, "notes_on_the_results": {"notes": ["The bands have a gap of 1.46 eV, against a gap of 1.58 eV without spin–orbit coupling.", "Within 0.3 eV of their top, the valence bands have maxima at Γ (one valley) and at Γ (one valley, 0.05 eV lower).", "The undoped values hang on the gap, and the coefficient above all on the assumption that electrons and holes have the same relaxation time. At 900 K they hold only for a perfect crystal, since a real one's defects can outnumber so few carriers. At 300 and 600 K the gap is too wide for the sums to give them."]}, "run_times": {"this_property": ["r²SCAN single point, 2 runs (10 atoms): 11 s (36 k-points) and 23 s (135 k-points) on 4 vCPUs (AMD EPYC).", "r²SCAN single point with band energies, 2 runs (10 atoms, 36 k-points): 9 s (bands at 10 k-points) and 20 s (bands at 65 k-points) on 4 vCPUs (AMD EPYC).", "r²SCAN+SOC single point with band energies, 3 runs (10 atoms, 36 k-points): from 25 s (bands at 46 k-points) to 1.9 min (bands at 170 k-points) on 16 vCPUs (Intel Xeon), summing to 3.8 min.", "BoltzTraP2, band interpolation and Boltzmann transport (10 atoms, 8 bands, 361 irreducible k-points): 5 s on 4 vCPUs (AMD EPYC).", "BoltzTraP2, band interpolation and search for valleys (10 atoms, 8 bands, 361 irreducible k-points): 3 s on 4 vCPUs (AMD EPYC).", "Together these used 66 vCPU-minutes."]}}